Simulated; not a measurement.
{"formula": "Tl3V5O14", "space_group": "P31m", "property": "lattice thermal conductivity", "of": {"temperature_K": 600}, "method": {"name": "the phonons' Boltzmann equation with three-phonon, four-phonon and isotope scattering, and wave-like tunnelling between branches, on forces from r²SCAN", "program": "The DFT code, phono3py 4.13 and FourPhonon 1.3, with our own scripts for the force constants", "known_error": "In our tests near 300 K, some in PBEsol, crystals that were too anharmonic for this method or had imaginary modes came out at 0.3 to 4 times the measured value."}, "notes": ["An element's sites are numbered in the order in which the structure lists them.", "Wavevectors q are in the reciprocal axes of the conventional cell.", "The vibrations are calculated without spin–orbit coupling, which can shift them with such heavy atoms.", "The remaining notes are on the crystal's structure and ground state.", "In our tests on thirteen oxides of pentavalent V, the gap in r²SCAN was from 13% narrower than the measured one to 30% wider, and more often wider."], "caution": "Some of these results are doubtful; see the notes after them.", "values": {"conductivity_W_per_m_K": null}, "structure": {"cell": {"a": 8.685, "c": 5.183}, "sites": [["Tl", "3c", 0.3889, 0, 0], ["V", "2b", "1/3", "2/3", 0.4713], ["V", "3c", 0.7719, 0, 0.4792], ["O", "2b", "1/3", "2/3", 0.7857], ["O", "3c", 0.1676, 0, 0.409], ["O", "3c", 0.7539, 0, 0.7856], ["O", "6d", 0.1688, 0.7072, 0.3558]], "relaxed_in": "r²SCAN", "starting_structure": "a measured one from the Crystallography Open Database"}, "ground_state": {"method": "r²SCAN", "program": "dft", "energy_above_hull_meV_per_atom": 0, "magnetic_order": "none"}, "notes_on_the_results": {"notes": ["The conductivity isn't settled, since at 600 K the calculated widths of its phonons are on average 20.5% of their frequencies, counting none as over 100%, and we trust this perturbation theory only up to 8%. Without four-phonon scattering, whose calculated rates are unsure once they are so high, the mean width would be 9.5%. The fitted force constants give no imaginary phonon.", "The solution itself came to 0.94 W/(m K), as a mean over directions. That and the figures below may be far off, and count as no values. In our tests, crystals that were too anharmonic mostly came out at 0.4 to 0.9 times their measured conductivities, but CuI at 4 times. The force constants were fitted to the forces in 64 randomly displaced supercells, with Born charges found by perturbation theory with r²SCAN.", "By direction, the solution came to 1.13 W/(m K) in the plane of a and b, and 0.54 along c.", "The heat capacity is 2.46 MJ/(m³ K). In displacements as large as classical thermal motion's, the cubic forces are 21% of the harmonic ones. The strongest bonds set that figure, which says little of a loosely held atom. Over all the modes, most of which carry little heat, the phonons' widths are on average 20.5% of their frequencies, and would be 9.5% without four-phonon scattering. Four-phonon collisions make 39% of the scattering of those that carry the heat.", "Half of the heat is carried by phonons below 189 cm⁻¹, and nine tenths below 800, in a spectrum that reaches 1049 and whose widest gap runs from 524 to 650. Half is carried by free paths of over 0.44 nm, in modes that hold 4.0% of the heat capacity. Half is carried by phonons that are faster than 1.7 km/s, and half by those that live longer than 0.19 ps. These medians follow whichever modes still carry the heat, so more scattering can raise them. Those figures are of the mean over directions. In the worst one, half of the heat is carried by modes that hold 0.45% of the heat capacity, and the carriers' velocities have a median component that way of 1.6 km/s, and their lifetimes a median of 0.17 ps. In the best, those are 2.4%, 1.5 km/s and 0.20 ps.", "By frequency, in steps of 100 cm⁻¹ from zero, the shares of the heat are 34, 18, 13, 9, 4, 0, 1, 11 and 8%, with 2% above 900. By branch, counted from the lowest at each wavevector, the first 6 carry 14, 8, 2, 1, 1 and 1%, and the other 60 together 73%.", "These are the 8 modes with the largest shares of the heat on this mesh of 275 wavevectors, each with its number of equivalent wavevectors, its frequency, speed and lifetime, and their joint share: branch 1 at q = (1/5, 0, 1/11), ×12, 14 cm⁻¹, 2.0 km/s, 2.5 ps, 5.1%; branch 1 at q = (1/5, 0, 0), ×6, 16 cm⁻¹, 1.9 km/s, 3.9 ps, 4.5%; branch 57 at q = (1/5, 0, 1/11), ×12, 803 cm⁻¹, 13 km/s, 0.08 ps, 3.5%; branch 57 at q = (1/5, 0, 2/11), ×12, 752 cm⁻¹, 10 km/s, 0.10 ps, 2.9%; branch 2 at q = (1/5, 0, 1/11), ×12, 20 cm⁻¹, 1.5 km/s, 2.2 ps, 2.5%; branch 2 at q = (1/5, 0, 0), ×6, 18 cm⁻¹, 1.7 km/s, 2.3 ps, 2.1%; branch 3 at q = (0, 0, 1/11), ×2, 16 cm⁻¹, 2.5 km/s, 4.1 ps, 1.8%; branch 1 at q = (0, 0, 1/11), ×2, 10 cm⁻¹, 1.6 km/s, 8.4 ps, 1.5%. The modes nearest Γ also stand for the longer waves that the mesh misses, so their shares, and those of the lowest frequencies, depend on the mesh. The four-phonon rates are sampled at random, so the lifetime and share of a mode that is scattered mostly that way can be far off.", "It would be 16% higher without four-phonon scattering, the same with one isotope of each element, and the same by relaxation times, which treat every collision as resisting the flow. Tunnelling between modes gives 82% of it, or 0.77 W/(m K), which is left out of the shares of the heat above. In grains of 100 nm, whose walls scatter every phonon, it is 0.93 W/(m K), or 99% as much. That includes 0.77 W/(m K) of tunnelling, which was calculated again with the walls' scattering added to the modes' widths. Of the heat in those grains, tunnelling aside, half is carried below 193 cm⁻¹ and nine tenths below 800, and the lowest three branches carry 23%. With tunnelling, the conductivity within such a grain is 1.13 W/(m K) along a, 1.13 along b and 0.54 along c. Tunnelling isn't calculated again for the mean values without four-phonon scattering and with one isotope of each element, but is held at 0.77 W/(m K).", "By the fitted force constants, the lowest optical mode at Γ is 31 cm⁻¹, moving the atoms mostly perpendicular to c, with 99% of its kinetic energy on Tl; and the lowest mode of the waves that double the cell, at L, is 23 cm⁻¹, with 71% of its kinetic energy on Tl, 16% on O and 13% on V (13% on V2). Under 40 cm⁻¹ the fit can be off by tens of cm⁻¹, and can hide a weak instability. A mode can be low because its atoms are heavy, so these shares needn't show which atom is held most loosely.", "At 600 K its phonons are strongly damped. Heat then also shifts their frequencies, which is left out, and can change the value by a third or more. The widths and the four-phonon share may be too high, and the conductivity too low, since the crystal has stiff bonds, with phonons up to 1049 cm⁻¹, and where such bonds swing, as in a molecular ion, this method can overstate four-phonon scattering.", "A separate calculation of its harmonic spectrum, by frozen waves, found no imaginary mode at its own wavevectors."]}, "run_times": {"this_property": ["Drawing of randomly displaced supercells: 3 s on 4 vCPUs (AMD EPYC).", "r²SCAN single point, 66 runs: from 8 s (66 atoms, 4 k-points) to 33 s (110 atoms, 2×2×2 k-mesh) on 16 vCPUs (AMD EPYC), summing to 16 min.", "r²SCAN single point, 2 runs (88 atoms, 2 k-points): 23 s each on 4 vCPUs (AMD EPYC).", "r²SCAN DFPT permittivity and Born charges with their ground state (22 atoms, 54 k-points, further k-points of its own for the field's response): 20 s on 16 vCPUs (AMD EPYC).", "phono3py and FourPhonon, phonon Boltzmann transport with three-phonon scattering and randomly sampled four-phonon processes, after a fit of force constants to given forces (22 atoms, 275 three-phonon q-points): 7.7 min on 16 vCPUs (AMD EPYC).", "Together these used 6.4 vCPU-hours."]}}